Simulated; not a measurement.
{"title": "Y dissolved in IrO₂", "series": ["Guests in IrO₂, on the Ir site", "Y in conducting borides, oxides and phosphides, on a metal's site"], "method": "Plane-wave PAW DFT in our DFT code, in a neutral periodic cell of the ideal crystal, of fixed size, at 0 K, with no zero-point energy or spin–orbit coupling. The learned potential PET-MAD-S 1.6 proposed starting structures, and gives none of the values. r²SCAN relaxed them with quicker settings: a 2×2×2 k-mesh, a smearing of 0.2 eV, coarser grids, larger cores for a host's late metals, and plane waves that fade out around 390 eV. r²SCAN's energies are single points at those structures, on a 5×5×5 mesh (interpolated from a coarser one) with that cutoff at 570 eV and a search for lower electronic and magnetic states, and are extrapolated from a smearing of 0.1 eV to none. PBEsol, RPBE and optB86b-vdW gave single points on the coarse mesh, with spin only where r²SCAN has moments and with those structures stretched to each one's own lattice, and take r²SCAN's correction for the mesh.", "definitions": "A solution energy is that of putting one guest atom in the crystal, and is positive where that costs energy. The guest comes from hexagonal close-packed Y. A removed host atom goes to a reservoir at either of two limits. Each is where the host meets that pure element (face-centred cubic Ir; O₂ gas) or, if that comes first, where the other element's vacancies cost nothing. Each method has its own limits, which are named as in r²SCAN. These are outer bounds, which ignore antisites, the host's other compounds and any that the guest would form. A relaxation volume is by how much the defect would swell the crystal at a fixed shape (which the bulk modulus also assumes), from the cell's pressure. The strain energy is roughly what that swelling would take off the solution energy, and hasn't been taken off. A route's highest saddle includes the making of any vacancy, and so is its activation energy in equilibrium, along its easiest direction. Routes and sites that aren't listed aren't compared, and may be lower.", "known_errors": "These solution energies haven't been checked against measurements. In compounds, activation energies were on average 51% off the measured ones, and 9 of 10 were too high. That misses our mark for the values. In tests, a final mesh 1.6 times as dense moved 9 solution energies by 0.03 eV on average (0.9% of their size, and 0.06 eV at most). Cells of twice the size moved 15 solution energies by 0.05 eV on average (1.4% of their size, and 0.19 eV at most). VASP in our DFT code's place moved 9 solution energies by 0.01 eV on average (0.3% of their size, and 0.03 eV at most).", "doubts": ["Some of these results are doubtful; see the notes after them."], "host": {"name": "IrO₂", "structure": "rutile", "space_group": "P4_2/mnm (136)", "r²SCAN lattice constants, Å": [4.488, 4.488, 3.161], "r²SCAN bulk modulus, GPa": 305, "supercell": "144 sites, at least 12.69 Å from their images", "formation energy, eV per atom": {"r²SCAN": -0.95, "PBEsol": -0.88, "RPBE": -0.61, "optB86b-vdW": -0.95}, "r²SCAN mean Bader charges, e": {"Ir": 1.86, "O": -0.93}, "r²SCAN chemical potentials, in eV from the pure elements'": {"Ir-rich": {"Ir": 0.0, "O": -1.43}, "O-rich": {"Ir": -2.86, "O": 0.0}}}, "sites": {"on the Ir site": {"solution energy, eV": {"against pure Ir": {"r²SCAN": -5.71, "PBEsol": -5.54, "RPBE": -5.88, "optB86b-vdW": -5.76}, "Ir-rich": {"r²SCAN": -5.71, "PBEsol": -5.54, "RPBE": -5.88, "optB86b-vdW": -5.76}, "O-rich": {"r²SCAN": -8.57, "PBEsol": -8.19, "RPBE": -7.71, "optB86b-vdW": -8.6}}, "agreement": "r²SCAN, PBEsol, RPBE and optB86b-vdW put its value against pure Ir from -5.88 to -5.54 eV, a spread of 6% of r²SCAN's value.", "in r²SCAN": {"guest's nearest atoms' distances, Å": {"O": [2.12, 2.12, 2.16, 2.16, 2.16, 2.17]}, "guest's Bader charge, e": 2.27, "guest's Bader volume, Å³": 11.2, "guest's moment, μB": 0.0, "relaxation volume, Å³": 10.7, "those distances in the perfect crystal, Å": {"O": [1.96, 1.96, 1.99, 1.99, 1.99, 1.99]}, "guest's distance from the site, Å": 0.0, "largest move of a host atom, Å": 0.17, "strain energy of the fixed cell, eV": 0.07, "atoms around the guest (x y z from it, Å)": "O 1.50 1.49 0.00; O -1.50 -1.49 0.00; O -0.91 0.92 -1.73; O -0.91 0.91 1.73; O 0.92 -0.92 -1.73; O 0.92 -0.92 1.73; Ir 0.00 0.00 -3.21; Ir 0.00 0.00 3.21; O -1.38 3.09 0.00; O -3.09 1.38 0.00; O 3.09 -1.38 0.00; O 1.38 -3.09 0.00"}}}, "compared": {"Ir-rich": {"each route's highest saddle over the guest on its lowest site, eV": {"by Ir vacancies": {"r²SCAN": 8.15, "PBEsol": 7.23, "RPBE": 6.19, "optB86b-vdW": 7.21}}}, "O-rich": {"each route's highest saddle over the guest on its lowest site, or in a pair with a vacancy where that lies lower, eV": {"by Ir vacancies": {"r²SCAN": 5.29, "PBEsol": 4.61, "RPBE": 4.36, "optB86b-vdW": 4.5}}, "such a pair's depth under the lowest site, with its vacancy paid for and with no clusters, eV": {"on Ir sites": {"r²SCAN": -0.64, "PBEsol": 0.04, "RPBE": -0.34, "optB86b-vdW": 0.13}}}}, "notes_on_the_results": {"doubts": ["The route by Ir vacancies has doubts, which its own record lists."]}, "run_times": ["r²SCAN relaxation of the perfect supercell, in our DFT code (144 atoms): 59 s on 16 vCPUs (AMD EPYC).", "r²SCAN single points at the full cutoff, on the fine mesh with a search for lower electronic states, and on the coarse mesh, in our DFT code (144 atoms): 539 s on 32 vCPUs (AMD EPYC).", "single points in PBEsol, RPBE, optB86b-vdW, in our DFT code (144 atoms): 159 s on 8 vCPUs (AMD EPYC).", "relaxations of a reference crystal or molecule in each functional, in our DFT code, 8 runs (1 to 6 atoms): 8 to 46 s each on 8 vCPUs (AMD EPYC, Intel Xeon).", "a search for single sites' forms with the learned potential PET-MAD-S 1.6, which only proposes structures (144 atoms): 131 s on 4 vCPUs (Intel Xeon).", "r²SCAN relaxations of one site, in our DFT code (144 atoms): 89 s on 8 vCPUs (AMD EPYC 9755).", "r²SCAN single points at the full cutoff, on the fine mesh with a search for lower electronic states, and on the coarse mesh, in our DFT code (144 atoms): 47 s on one H100.", "single points in PBEsol, RPBE, optB86b-vdW, in our DFT code (144 atoms): 12 s on one H100."]}